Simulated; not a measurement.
{"formula": "CdZnF4", "space_group": "I4_1/a", "property": "relaxed structure and formation energy", "method": {"name": "r²SCAN", "program": "dft", "known_error": "On oxides and halides in our tests, it missed measured formation enthalpies by 0.07 eV per atom and volumes by 1% on average. Its competing phases and elements may have used any of our builds. Put on one zero, their energies agreed within 0.13 meV per atom in nine of ten, but about one magnetic run in fifty ended in another state."}, "notes": ["A learned potential took the relaxation's first steps, and DFT finished it. No distortion of lower symmetry was looked for, except any that an order of spins or orbitals brings, so the crystal may be unstable against one.", "The hull is built from a list of measured and predicted phases of these elements, in the same method. Most of those were relaxed by a learned potential and then loosely by DFT, which in a few left the potential's cell as it was.", "The formation energy is relative to hcp Cd, hcp Zn and F₂ molecules.", "The gap of a halide in r²SCAN is typically 25 to 35% too narrow, by our tests."], "structure": {"origin_choice": 2, "cell": {"a": 5.221, "c": 10.872}, "sites": [["Cd", "4a", 0, 0.25, 0.125], ["Zn", "4b", 0, 0.25, 0.625], ["F", "16f", 0.1871, 0.0066, 0.2838]], "relaxed_in": "r²SCAN", "before_relaxation": {"source": "a calculated one, made by putting other elements into a structure from the Materials Project or the Crystallography Open Database and relaxing it with the learned potential PET-OMat", "space_group": "I4_1/a", "origin_choice": 2, "cell": {"a": 5.328, "c": 11.159}, "sites": [["Cd", "4a", 0, 0.25, 0.125], ["Zn", "4b", 0, 0.25, 0.625], ["F", "16f", 0.1864, 0.0084, 0.2861]]}}, "values": {"formation_energy_eV_per_atom": -2.521, "energy_above_hull_meV_per_atom": 22, "cohesive_energy_eV_per_atom": 3.53, "band_gap_eV": 4.21, "gap_is_direct": false, "least_direct_gap_eV": 4.34, "density_g_per_cm3": 5.69, "volume_Å3_per_atom": 12.35, "magnetic_order": "none", "dimensions_of_bonding": 3, "is_polar": false, "nearest_neighbours_Å": {"Zn–F": 1.93, "Cd–F": 2.3}, "neighbours": {"Cd": "8 F (4 at 2.30 and 4 at 2.36 Å) [CdF₈ triangular dodecahedron]", "Zn": "4 F at 1.93 Å [ZnF₄ tetrahedron, angles 105 to 118°]", "F": "1 Zn at 1.93 Å and 2 Cd at 2.30 and 2.36 Å"}, "shortest_distances_of_other_pairs_Å": {"Cd–Zn": 3.69, "Cd–Cd": 3.77, "Zn–Zn": 3.77}, "lowest_mixture_of_other_formulas": [{"formula": "CdF2", "space_group": "Fm-3m", "share_of_atoms": 0.5, "formation_energy_eV_per_atom": -2.495, "structure_is_from": "the Materials Project"}, {"formula": "ZnF2", "space_group": "P4_2/mnm", "share_of_atoms": 0.5, "formation_energy_eV_per_atom": -2.591, "structure_is_from": "the Materials Project"}], "energy_above_that_mixture_meV_per_atom": 22}, "notes_on_the_results": {"notes": ["Through its 8 F, Cd shares edges with 4 Cd, and corners with 8 Zn. Through its 4 F, Zn shares corners with 8 Cd.", "Another structure of this formula, one from Alexandria in space group P2_1/c, lies 9 meV per atom above the crystal.", "No moments survive from a start with parallel spins.", "The band gap is indirect, from a point near k = (0.36, 0.02, 0) to Γ. The least direct gap lies at Γ. Here k is in the reciprocal axes of the conventional cell."]}, "run_times": {"relaxation_and_ground_state": ["The learned potential PET-MAD, first guess at the structure, which DFT may not use (12 atoms): 9 s on 4 vCPUs (AMD EPYC).", "r²SCAN single point, 2 runs (12 atoms): 9 s (75 k-points, spin-polarised) and 25 s (245 k-points) on 4 vCPUs (Intel Xeon).", "r²SCAN relaxation (12 atoms, 75 k-points, 5 steps): 9 s on 4 vCPUs (Intel Xeon).", "r²SCAN single point with band energies, 2 runs (12 atoms, 75 k-points): 7 s (bands at 13 k-points) and 13 s (bands at 81 k-points) on 4 vCPUs (Intel Xeon).", "Together these used 4.8 vCPU-minutes."]}}